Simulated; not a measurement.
{"formula": "Cd2ZnTe3", "space_group": "Cc", "property": "infrared spectrum", "method": {"name": "r²SCAN+rVV10, from the harmonic vibrations at Γ and the Born charges, with the response to a field in r²SCAN", "program": "dft", "known_error": "In our tests of r²SCAN on 200 measured infrared and Raman lines of 41 crystals, half of the frequencies were within 1.6% and nine in ten within 7%, soft ones worst, but no intensity was compared with a measurement."}, "notes": ["By symmetry, the optical modes are 16A′ + 17A″, seen in both Raman and infrared spectra.", "Only a few kinds of bond are examined in naming a mode's motion, so it may also stretch others.", "The lines are at their harmonic, transverse frequencies. Stability away from Γ wasn't calculated. Intensities are areas, averaged over directions and for a mole of the formula as it's written. A relative one has the largest as 100. Brackets give the direction of the field that is absorbed. Only the main shares of the kinetic energy are given.", "The values leave out spin–orbit coupling.", "The remaining notes are on the crystal's structure and ground state.", "The gap in r²SCAN+rVV10 is typically 20 to 30% too narrow, by our tests.", "With spin–orbit coupling a gap in r²SCAN+rVV10 is usually too narrow, so it needn't be nearer the real one than the gap without."], "values": {"infrared_active_lines": 33, "strongest_line_cm-1": 145, "its_intensity_km_per_mol": 145, "total_intensity_km_per_mol": 766, "highest_polar_longitudinal_frequency_cm-1": 190, "lines": [{"frequency_cm-1": 31, "symmetry": "A″ (∥ b)", "relative_intensity": 0, "raman_active": true, "kinetic_energy": "Te 49%, Cd 46%"}, {"frequency_cm-1": 31, "symmetry": "A′ (⊥ b)", "relative_intensity": 0, "raman_active": true, "kinetic_energy": "Te 49%, Cd 43%"}, {"frequency_cm-1": 37, "symmetry": "A′ (⊥ b)", "relative_intensity": 0, "raman_active": true, "kinetic_energy": "Cd 53%, Te 44%"}, {"frequency_cm-1": 41, "symmetry": "A″ (∥ b)", "relative_intensity": 0, "raman_active": true, "kinetic_energy": "Cd 46%, Te 45%"}, {"frequency_cm-1": 45, "symmetry": "A″ (∥ b)", "relative_intensity": 0, "raman_active": true, "kinetic_energy": "Cd 47%, Te 42%"}, {"frequency_cm-1": 47, "symmetry": "A′ (⊥ b)", "relative_intensity": 0, "raman_active": true, "kinetic_energy": "Te 43%, Cd 40%, Zn 17%"}, {"frequency_cm-1": 56, "symmetry": "A′ (⊥ b)", "relative_intensity": 0, "raman_active": true, "kinetic_energy": "Cd 50%, Te 39%"}, {"frequency_cm-1": 56, "symmetry": "A″ (∥ b)", "relative_intensity": 0, "raman_active": true, "kinetic_energy": "Cd 48%, Te 39%"}, {"frequency_cm-1": 60, "symmetry": "A″ (∥ b)", "relative_intensity": 0, "raman_active": true, "kinetic_energy": "Te 40%, Cd 40%, Zn 19%"}, {"frequency_cm-1": 63, "symmetry": "A′ (⊥ b)", "relative_intensity": 0, "raman_active": true, "kinetic_energy": "Te 44%, Cd 28%, Zn 28%"}, {"frequency_cm-1": 113, "symmetry": "A″ (∥ b)", "relative_intensity": 3, "raman_active": true, "kinetic_energy": "Te 51%, Cd 42%"}, {"frequency_cm-1": 115, "symmetry": "A″ (∥ b)", "relative_intensity": 0, "raman_active": true, "kinetic_energy": "Te 52%, Cd 39%"}, {"frequency_cm-1": 116, "symmetry": "A′ (⊥ b)", "relative_intensity": 3, "raman_active": true, "kinetic_energy": "Te 71%, Cd 21%"}, {"frequency_cm-1": 119, "symmetry": "A′ (⊥ b)", "relative_intensity": 4, "raman_active": true, "kinetic_energy": "Te 58%, Cd 29%"}, {"frequency_cm-1": 122, "symmetry": "A″ (∥ b)", "relative_intensity": 0, "raman_active": true, "kinetic_energy": "Te 73%"}, {"frequency_cm-1": 134, "symmetry": "A′ (⊥ b)", "relative_intensity": 21, "raman_active": true, "kinetic_energy": "Cd 54%, Te 41%", "motion": "stretches Cd–Te"}, {"frequency_cm-1": 136, "symmetry": "A″ (∥ b)", "relative_intensity": 0, "raman_active": true, "kinetic_energy": "Cd 48%, Te 46%", "motion": "stretches Cd–Te"}, {"frequency_cm-1": 139, "symmetry": "A′ (⊥ b)", "relative_intensity": 7, "raman_active": true, "kinetic_energy": "Te 54%, Cd 43%", "motion": "stretches Cd–Te"}, {"frequency_cm-1": 141, "symmetry": "A″ (∥ b)", "relative_intensity": 34, "raman_active": true, "kinetic_energy": "Te 58%, Cd 40%", "motion": "stretches Cd–Te"}, {"frequency_cm-1": 145, "symmetry": "A′ (⊥ b)", "relative_intensity": 100, "raman_active": true, "kinetic_energy": "Te 52%, Cd 46%", "motion": "stretches Cd–Te"}, {"frequency_cm-1": 147, "symmetry": "A′ (⊥ b)", "relative_intensity": 37, "raman_active": true, "kinetic_energy": "Te 54%, Cd 44%", "motion": "stretches Cd–Te"}, {"frequency_cm-1": 147, "symmetry": "A″ (∥ b)", "relative_intensity": 44, "raman_active": true, "kinetic_energy": "Te 54%, Cd 44%", "motion": "stretches Cd–Te"}, {"frequency_cm-1": 150, "symmetry": "A″ (∥ b)", "relative_intensity": 8, "raman_active": true, "kinetic_energy": "Te 61%, Cd 38%", "motion": "stretches Cd–Te"}, {"frequency_cm-1": 151, "symmetry": "A′ (⊥ b)", "relative_intensity": 29, "raman_active": true, "kinetic_energy": "Te 57%, Cd 38%", "motion": "stretches Cd–Te"}, {"frequency_cm-1": 152, "symmetry": "A″ (∥ b)", "relative_intensity": 6, "raman_active": true, "kinetic_energy": "Te 60%, Cd 36%", "motion": "stretches Cd–Te"}, {"frequency_cm-1": 155, "symmetry": "A″ (∥ b)", "relative_intensity": 21, "raman_active": true, "kinetic_energy": "Te 56%, Cd 37%", "motion": "stretches Cd–Te"}, {"frequency_cm-1": 155, "symmetry": "A′ (⊥ b)", "relative_intensity": 15, "raman_active": true, "kinetic_energy": "Te 57%, Cd 38%", "motion": "stretches Cd–Te"}, {"frequency_cm-1": 169, "symmetry": "A″ (∥ b)", "relative_intensity": 0, "raman_active": true, "kinetic_energy": "Zn 64%, Te 36%", "motion": "stretches Zn–Te"}, {"frequency_cm-1": 170, "symmetry": "A′ (⊥ b)", "relative_intensity": 74, "raman_active": true, "kinetic_energy": "Zn 64%, Te 36%", "motion": "stretches Zn–Te"}, {"frequency_cm-1": 172, "symmetry": "A′ (⊥ b)", "relative_intensity": 2, "raman_active": true, "kinetic_energy": "Zn 52%, Te 46%", "motion": "stretches Zn–Te"}, {"frequency_cm-1": 174, "symmetry": "A″ (∥ b)", "relative_intensity": 59, "raman_active": true, "kinetic_energy": "Zn 57%, Te 41%", "motion": "stretches Zn–Te"}, {"frequency_cm-1": 177, "symmetry": "A′ (⊥ b)", "relative_intensity": 58, "raman_active": true, "kinetic_energy": "Zn 55%, Te 44%", "motion": "stretches Zn–Te"}, {"frequency_cm-1": 177, "symmetry": "A″ (∥ b)", "relative_intensity": 0, "raman_active": true, "kinetic_energy": "Zn 59%, Te 39%", "motion": "stretches Zn–Te"}]}, "structure": {"cell": {"a": 7.791, "b": 13.542, "c": 7.771, "beta": 109.16}, "sites": [["Cd", "4a", 0, 0.0845, 0], ["Cd", "4a", 0.0022, 0.2542, 0.4994], ["Zn", "4a", 0.0006, 0.4203, 0.9987], ["Te", "4a", 0.1166, 0.4253, 0.3602], ["Te", "4a", 0.1208, 0.2601, 0.8823], ["Te", "4a", 0.1423, 0.0843, 0.3832]], "relaxed_in": "r²SCAN+rVV10", "starting_structure": "a calculated one from the Alexandria database"}, "ground_state": {"method": "r²SCAN+rVV10", "program": "dft", "energy_above_hull_meV_per_atom": 4, "magnetic_order": "none"}, "notes_on_the_results": {"notes": ["The Born charges, as means over directions and each element's atoms, are 2.20 for Cd, 2.08 for Zn and −2.16 for Te."]}, "run_times": {"this_property": ["r²SCAN+rVV10 finite-difference Γ-point phonons with their ground state (12 atoms, 4×4×4 k-mesh): 4.7 min on 16 vCPUs (AMD EPYC).", "r²SCAN DFPT permittivity and Born charges with their ground state (12 atoms, 4×4×4 k-mesh, 6×6×6 k-mesh for the density and further k-points of its own for the field's response): 3.1 min on 16 vCPUs (AMD EPYC).", "Together these used 2.1 vCPU-hours."]}}